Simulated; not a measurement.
{"material": "amorphous SiO₂/largely crystalline HfO₂ with an oxide layer of 75% Sc and 25% Al", "family": "dipole layers between amorphous silica and largely crystalline hafnia", "design": {"dopant": "Sc", "codopant": "Al", "share": 25}, "added_cations_1e14_per_cm2": {"Al": 1.81, "Sc": 5.44}, "method": "Learned potentials made this structure. NEP89 quenched the two films, and PET-MAD relaxed them, and then, with every mass set to 25 u, melted the middle of the stack at 5000 K, held it at 3200 K for 4.5 ps, cooled it to 1400 K in 9 ps and then to 100 K, and relaxed it. r²SCAN at 500 eV (PAW, Γ point, dipole correction) then relaxed it for up to 12 steps, towards 0.12 eV/Å. Atoms tagged 0 stayed where the potentials put them, and those tagged 2 moved as one body. The undoped stacks' and crystalline oxides' values were calculated beforehand in the DFT code, with the same PAW files. A threshold shift is the vacuum step of a blank, which is the same stack with a layer of HfO₂, less this stack's.", "check_against_measurements": "This method missed its check: for six elements, differences between mean shifts were 0.32 V off, where 0.25 was allowed and predicting no change gives 0.44. That supports a large change's direction, and not its size. The other quantities are unchecked. Measured with Al alone, in other stacks: +40 mV for each 10¹⁴/cm² (Suarez-Segovia et al., IEEE Electron Device Letters), and +0.12 V for 0.56 nm of its oxide (Zheng et al., IEEE Transactions on Electron Devices, 2022). Measured with Sc alone, in other stacks: −0.05 V for a whole film of its oxide, with fixed charge taken out (Adachi et al., ECS Transactions 11(4), 157, 2007).", "limits": "There is no silicon channel, gate metal or fixed charge, and the layer was put at the interface by hand. The potentials have no explicit long-range electrostatics. PET-MAD's energies favour large dipoles more than r²SCAN's do, so it probably exaggerates differences between layers. The slab's free faces can set its gap. The melt's height is fixed by an assumed volume for each oxide, which the added thickness mostly repeats.", "note": "This is one small glass. Its step scatters from glass to glass by 0.6 to 1.2 V, depending on the layer, so only the mean of many is a prediction. A state's shares are as the DFT code divides it among the atoms, and another division would give other shares.", "zero_of_the_shifts": "The blank only adds HfO₂ to HfO₂, which should shift nothing, yet its vacuum step lies 0.26 ± 0.05 V from that of the stack with no layer, for an unknown cause. So the zero of these shifts is unsure by about that much, and those from the blank were mostly more negative than the measured ones. This layer's mean shift is negative from the blank and positive from the stack with no layer, so the calculation doesn't show which way it moves a threshold.", "threshold_shift_of_all_cells_V": {"mean": -0.063, "standard_error": 0.067, "cells": 127, "mean_from_the_stack_with_no_layer": 0.198}, "r2SCAN": {"vacuum_step_hafnia_less_silica_eV": -0.01, "slab_gap_eV": 4.439, "highest_filled_state_shares": {"Si": 0.0, "O": 0.95, "Hf": 0.04, "Sc": 0.0, "Al": 0.0}, "lowest_empty_state_shares": {"Si": 0.02, "O": 0.3, "Hf": 0.2, "Sc": 0.48, "Al": 0.0}, "threshold_shift_V": -0.387, "largest_force_left_eV_per_angstrom": 0.086, "dopants": {"Al": {"effective_coordination_number": 4.13, "oxygen_bond_angstrom": 1.784, "share_of_its_oxygens_on_Si": 0.56, "share_of_its_oxygens_on_Hf": 0.44}, "Sc": {"effective_coordination_number": 4.55, "oxygen_bond_angstrom": 2.046, "share_of_its_oxygens_on_Si": 0.46, "share_of_its_oxygens_on_Hf": 0.58}}, "Si_O_Si_bridges": 38, "oxygens_on_one_Si": 22, "O_O_bonds": 0}, "structure_from_the_learned_potentials": {"cell_angstrom": [10.5, 10.5, 30.0], "elements": "Si O O Si Si Si Si O O Si Si O Si O O O O O O Si O O Si O O O O Si O Si O Si O O O O O O Si O O O Si O Si O Si Si O Si O Si Si O O Si O O O O O O O Si O Si O O O O O O O O O O Hf O O O O O O Hf Hf O Hf Hf Hf Hf O Hf O O Hf Hf Hf O O O O O O Hf Hf O O O O O O O Hf O O Hf O O O O O Hf O Hf O O O O O O O Hf O Hf O Hf Hf O O O Hf O Hf Hf Sc Sc O O Al O O O Sc O O O Sc Al O Sc O O Sc O", "tags": "11100111110010101000110110011010100010101011100001110010100110110111010111121121121111111211121121112122112111212211122121112212122112112111221111111111111111111111", "positions_angstrom": [[8.972, 3.704, 12.225], [3.952, 4.201, 11.148], [5.885, 6.735, 14.473], [3.596, 3.694, 6.881], [5.059, 10.08, 8.701], [7.424, 4.17, 14.803], [5.715, 10.125, 20.224], [10.0, 10.332, 12.514], [3.354, 9.716, 15.333], [1.817, 6.928, 17.25], [6.963, 6.134, 8.468], [6.933, 4.547, 8.759], [9.084, 10.222, 11.134], [4.485, 0.013, 5.49], [7.729, 0.555, 11.33], [4.47, 0.942, 8.004], [4.885, 0.842, 12.279], [0.477, 1.61, 8.148], [4.698, 9.013, 7.553], [1.615, 8.083, 7.34], [6.019, 3.666, 14.22], [10.333, 5.854, 9.587], [4.222, 6.594, 6.834], [9.017, 2.211, 12.891], [7.767, 3.526, 11.136], [10.227, 4.294, 7.49], [6.672, 10.283, 8.867], [5.438, 7.426, 13.066], [2.539, 10.198, 12.102], [5.058, 1.201, 6.487], [8.398, 4.634, 13.485], [3.952, 9.093, 6.089], [10.077, 0.213, 9.975], [4.401, 7.62, 5.553], [2.312, 8.982, 6.13], [0.42, 6.954, 7.267], [1.957, 5.632, 11.207], [8.428, 6.353, 7.766], [4.125, 3.137, 9.965], [5.656, 6.439, 7.576], [2.607, 7.009, 13.047], [4.059, 3.789, 8.428], [3.7, 0.42, 11.222], [3.294, 1.779, 10.385], [7.141, 3.232, 9.627], [4.502, 2.638, 6.037], [7.608, 0.792, 7.968], [0.862, 3.185, 7.965], [8.03, 2.126, 8.84], [7.822, 7.48, 11.168], [2.794, 8.096, 17.883], [0.789, 4.865, 10.45], [9.959, 5.845, 8.006], [2.048, 3.235, 6.864], [8.718, 8.731, 10.698], [10.395, 0.1, 8.401], [6.993, 6.922, 9.875], [1.39, 3.783, 9.391], [3.802, 5.15, 6.232], [4.323, 9.869, 10.116], [2.623, 6.458, 15.893], [8.996, 0.065, 7.539], [4.516, 8.757, 13.324], [3.364, 5.476, 12.104], [0.916, 9.347, 8.14], [9.956, 1.004, 13.631], [5.72, 2.605, 10.12], [4.766, 6.334, 12.067], [6.688, 1.162, 6.652], [3.096, 4.731, 13.614], [2.917, 7.122, 7.748], [8.882, 6.508, 11.875], [1.43, 0.637, 20.369], [1.739, 3.441, 19.886], [9.218, 10.027, 19.787], [6.821, 0.274, 24.51], [6.853, 7.331, 16.152], [8.064, 6.982, 18.004], [8.751, 6.051, 22.87], [0.278, 7.435, 17.078], [7.513, 5.262, 16.001], [10.015, 4.011, 22.128], [9.95, 2.451, 19.298], [2.38, 8.913, 13.63], [9.579, 8.251, 18.743], [4.104, 5.45, 19.654], [2.064, 1.079, 15.849], [5.126, 7.22, 19.898], [0.356, 2.381, 21.176], [5.349, 5.851, 23.379], [6.303, 0.98, 19.518], [5.635, 2.315, 21.588], [5.152, 9.192, 18.892], [3.661, 9.442, 23.338], [8.502, 5.05, 18.151], [10.387, 5.946, 21.488], [7.688, 7.629, 22.163], [4.093, 10.495, 20.624], [5.978, 9.097, 15.82], [10.004, 4.421, 17.007], [6.733, 4.852, 24.353], [4.757, 3.733, 16.923], [0.453, 7.552, 22.634], [5.581, 9.893, 23.319], [2.099, 9.713, 19.121], [9.895, 5.388, 19.549], [7.495, 2.717, 22.42], [3.577, 7.823, 20.926], [7.76, 1.486, 17.323], [4.605, 2.864, 19.978], [2.073, 2.514, 22.254], [9.087, 7.581, 20.702], [2.825, 0.586, 22.082], [6.147, 7.922, 23.49], [5.395, 6.825, 17.691], [9.436, 0.796, 18.197], [6.141, 6.278, 21.478], [6.466, 0.306, 21.702], [4.707, 4.138, 22.356], [0.624, 7.743, 14.288], [3.594, 6.582, 23.881], [3.154, 4.276, 21.036], [1.927, 5.513, 18.066], [10.069, 8.975, 15.728], [8.63, 9.308, 22.781], [9.974, 0.842, 22.225], [5.304, 0.969, 16.751], [8.986, 2.438, 24.459], [0.834, 8.333, 19.928], [1.922, 5.677, 21.847], [4.541, 1.328, 22.906], [0.951, 3.564, 18.061], [2.882, 0.435, 17.656], [8.263, 0.967, 23.34], [6.7, 1.004, 14.18], [10.272, 9.347, 21.556], [8.387, 4.094, 23.554], [2.058, 3.301, 16.232], [0.499, 9.86, 17.837], [7.071, 3.865, 18.713], [2.544, 7.71, 22.637], [1.54, 9.641, 22.386], [4.526, 9.686, 17.052], [5.851, 2.39, 18.17], [4.975, 0.065, 14.257], [0.024, 3.459, 15.286], [0.31, 1.812, 16.944], [6.749, 7.984, 12.277], [1.915, 6.016, 14.327], [6.418, 8.672, 20.753], [0.687, 1.923, 14.151], [1.036, 10.096, 14.872], [4.09, 3.511, 14.954], [3.594, 1.669, 14.649], [8.376, 2.942, 15.317], [9.133, 0.356, 14.931], [9.536, 6.558, 13.705], [7.724, 1.282, 15.572], [10.361, 4.096, 11.569], [6.652, 1.761, 12.304], [0.393, 5.14, 14.322], [8.583, 7.744, 15.035], [4.033, 5.392, 17.647], [8.709, 9.39, 17.221]]}, "structure_after_r2SCAN": {"cell_angstrom": [10.5, 10.5, 30.0], "elements": "Si O O Si Si Si Si O O Si Si O Si O O O O O O Si O O Si O O O O Si O Si O Si O O O O O O Si O O O Si O Si O Si Si O Si O Si Si O O Si O O O O O O O Si O Si O O O O O O O O O O Hf O O O O O O Hf Hf O Hf Hf Hf Hf O Hf O O Hf Hf Hf O O O O O O Hf Hf O O O O O O O Hf O O Hf O O O O O Hf O Hf O O O O O O O Hf O Hf O Hf Hf O O O Hf O Hf Hf Sc Sc O O Al O O O Sc O O O Sc Al O Sc O O Sc O", "tags": "11100111110010101000110110011010100010101011100001110010100110110111010111121121121111111211121121112122112111212211122121112212122112112111221111111111111111111111", "positions_angstrom": [[8.983, 3.685, 12.186], [3.952, 4.206, 11.119], [5.848, 6.717, 14.379], [3.596, 3.694, 6.881], [5.059, 10.08, 8.701], [7.385, 4.126, 14.716], [5.722, 10.09, 20.099], [9.976, 10.284, 12.482], [3.32, 9.71, 15.248], [1.8, 6.912, 17.144], [6.963, 6.134, 8.468], [6.933, 4.547, 8.759], [9.064, 10.214, 11.105], [4.485, 0.013, 5.49], [7.727, 0.565, 11.295], [4.47, 0.942, 8.004], [4.867, 0.868, 12.233], [0.477, 1.61, 8.148], [4.698, 9.013, 7.553], [1.615, 8.083, 7.34], [6.003, 3.609, 14.081], [10.322, 5.858, 9.581], [4.222, 6.594, 6.834], [9.05, 2.194, 12.843], [7.773, 3.516, 11.112], [10.227, 4.294, 7.49], [6.672, 10.283, 8.867], [5.419, 7.439, 12.988], [2.512, 10.219, 12.046], [5.058, 1.201, 6.487], [8.385, 4.608, 13.433], [3.952, 9.093, 6.089], [10.077, 0.217, 9.969], [4.401, 7.62, 5.553], [2.312, 8.982, 6.13], [0.42, 6.954, 7.267], [1.969, 5.658, 11.13], [8.428, 6.353, 7.766], [4.124, 3.138, 9.953], [5.656, 6.439, 7.576], [2.605, 7.002, 12.962], [4.059, 3.789, 8.428], [3.686, 0.435, 11.187], [3.282, 1.786, 10.345], [7.136, 3.23, 9.616], [4.502, 2.638, 6.037], [7.608, 0.792, 7.968], [0.862, 3.185, 7.965], [8.03, 2.126, 8.84], [7.799, 7.495, 11.131], [2.782, 8.08, 17.76], [0.789, 4.874, 10.429], [9.959, 5.845, 8.006], [2.048, 3.235, 6.864], [8.71, 8.727, 10.644], [10.395, 0.1, 8.401], [6.958, 6.94, 9.854], [1.39, 3.783, 9.391], [3.802, 5.15, 6.232], [4.311, 9.866, 10.103], [2.604, 6.442, 15.792], [8.996, 0.065, 7.539], [4.486, 8.761, 13.242], [3.36, 5.503, 12.044], [0.916, 9.347, 8.14], [9.97, 0.968, 13.584], [5.717, 2.602, 10.102], [4.759, 6.36, 11.97], [6.688, 1.162, 6.652], [3.072, 4.737, 13.534], [2.917, 7.122, 7.748], [8.835, 6.493, 11.823], [1.441, 0.62, 20.245], [1.742, 3.419, 19.76], [9.226, 10.001, 19.674], [6.829, 0.246, 24.377], [6.827, 7.304, 16.052], [8.038, 6.946, 17.906], [8.759, 6.022, 22.737], [0.264, 7.416, 16.968], [7.455, 5.222, 15.91], [10.023, 3.982, 21.996], [9.944, 2.431, 19.19], [2.361, 8.903, 13.54], [9.559, 8.221, 18.627], [4.091, 5.428, 19.536], [2.044, 1.059, 15.758], [5.132, 7.19, 19.773], [0.36, 2.356, 21.055], [5.356, 5.822, 23.246], [6.296, 0.933, 19.372], [5.638, 2.296, 21.464], [5.148, 9.148, 18.775], [3.669, 9.414, 23.205], [8.463, 5.012, 18.04], [10.388, 5.915, 21.365], [7.695, 7.6, 22.031], [4.107, 10.455, 20.506], [5.956, 9.06, 15.704], [9.969, 4.4, 16.894], [6.741, 4.824, 24.22], [4.748, 3.706, 16.803], [0.461, 7.523, 22.501], [5.589, 9.865, 23.186], [2.092, 9.692, 18.999], [9.871, 5.337, 19.424], [7.503, 2.689, 22.287], [3.586, 7.792, 20.799], [7.754, 1.465, 17.242], [4.587, 2.815, 19.852], [2.081, 2.485, 22.122], [9.094, 7.548, 20.578], [2.833, 0.557, 21.949], [6.154, 7.893, 23.357], [5.369, 6.798, 17.561], [9.434, 0.775, 18.094], [6.149, 6.242, 21.339], [6.474, 0.278, 21.569], [4.715, 4.109, 22.223], [0.614, 7.705, 14.193], [3.602, 6.554, 23.749], [3.15, 4.246, 20.915], [1.898, 5.503, 17.965], [10.044, 8.958, 15.622], [8.637, 9.28, 22.648], [9.981, 0.814, 22.092], [5.307, 0.926, 16.614], [8.993, 2.409, 24.326], [0.827, 8.303, 19.792], [1.929, 5.648, 21.714], [4.549, 1.3, 22.773], [0.918, 3.56, 17.959], [2.892, 0.422, 17.554], [8.271, 0.938, 23.207], [6.703, 0.957, 14.108], [10.28, 9.321, 21.433], [8.395, 4.065, 23.422], [2.033, 3.296, 16.124], [0.489, 9.847, 17.716], [7.037, 3.833, 18.633], [2.552, 7.681, 22.504], [1.547, 9.612, 22.253], [4.516, 9.648, 16.942], [5.823, 2.365, 18.058], [4.954, 0.07, 14.192], [-0.003, 3.433, 15.189], [0.301, 1.797, 16.841], [6.74, 8.021, 12.236], [1.886, 6.016, 14.235], [6.432, 8.644, 20.624], [0.7, 1.895, 14.079], [1.01, 10.076, 14.755], [4.052, 3.491, 14.856], [3.568, 1.654, 14.562], [8.329, 2.904, 15.238], [9.13, 0.349, 14.879], [9.511, 6.522, 13.648], [7.699, 1.242, 15.505], [10.368, 4.106, 11.543], [6.644, 1.776, 12.278], [0.385, 5.11, 14.233], [8.565, 7.716, 14.955], [4.012, 5.362, 17.538], [8.695, 9.363, 17.114]]}, "run_times": ["melt and quench of 2 cells with the learned potential PET-MAD, 64 runs (164 atoms): 2,057 to 5,938 s each on 4 vCPUs (AMD EPYC, Intel Xeon).", "r²SCAN relaxation, 128 runs (164 atoms): 103 to 852 s each on 16 vCPUs (AMD EPYC, Intel Xeon).", "HSE06 single point, 4 runs (164 atoms): 403 to 654 s each on 16 vCPUs (AMD EPYC)."]}